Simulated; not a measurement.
{"formula": "SrVH2O", "space_group": "I4/mcm", "property": "magnetic ground state among collinear orders", "method": {"name": "r²SCAN", "program": "dft", "known_error": "On insulators without a U in our tests, it told rightly whether a magnet has a net moment or is an antiferromagnet in 124 of 135, missed measured ordered moments by 0.4 μB on average, and gave an order to 9 of 22 that really have none. Its competing phases and elements may have used any of our builds. Put on one zero, their energies agreed within 0.13 meV per atom in nine of ten, but about one magnetic run in fifty ended in another state."}, "notes": ["The moments are spins alone, and a site's is that within a sphere whose radius is about 0.4 of its atom's shortest bond."], "caution": "Some of these results are doubtful; see the notes after them.", "structure": {"cell": {"a": 5.207, "c": 8.353}, "sites": [["Sr", "4b", 0, 0.5, 0.25], ["V", "4c", 0, 0, 0], ["O", "4a", 0, 0, 0.25], ["H", "8h", 0.2385, 0.7385, 0]], "relaxed_in": "r²SCAN", "starting_structure": "a calculated one, made by putting other elements into a structure from the Materials Project or the Crystallography Open Database and relaxing it with the learned potential PET-OMat"}, "values": {"magnetic_order": "antiferromagnetic", "kind_of_order_is_decided_in_this_method": true, "net_moment_μB_per_formula_unit": 0.0, "site_moments_μB": {"V": [1.77, -1.77]}, "list_of_orders": [{"order": "the ground state's order (spins opposed in all of the V–V pairs at 3.69 Å and all at 4.21 Å)", "energy_meV_per_magnetic_atom": -215}, {"order": "spins opposed in half of the V–V pairs at 3.69 Å and all at 4.21 Å", "energy_meV_per_magnetic_atom": -152}, {"order": "spins opposed in half of the V–V pairs at 3.69 Å and half at 4.21 Å", "energy_meV_per_magnetic_atom": -109}, {"order": "spins opposed in none of the V–V pairs at 3.69 Å and all at 4.21 Å", "energy_meV_per_magnetic_atom": -105}, {"order": "parallel spins", "energy_meV_per_magnetic_atom": 0}]}, "ground_state": {"method": "r²SCAN", "program": "dft", "energy_above_hull_meV_per_atom": 5}, "notes_on_the_results": {"notes": ["By their coarse meshes of k-points, the list's energies can be several meV off.", "Spins are opposed in all of the V–V pairs at 3.68 Å and in all at 4.18 Å. The spins form alternating (101) layers, 2.2 Å apart. The pairs that O bridges at over 140° are V–O–V at 4.18 Å (180°), all opposed.", "This is the lowest state found from eight collinear starts. The list's distances and energies, per V, are from rougher runs with fewer k-points, on the structure relaxed from parallel spins. With the two compared states relaxed and with the full k-points, this state lies 220 meV per V below parallel spins. The list leaves out further states, from −102 up. In the list, the state at 0 is a metal.", "Without a U, the gap in r²SCAN of a compound with moments on an open d shell can be several times too narrow."]}}